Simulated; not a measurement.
{"formula": "C2H6P2S6", "space_group": "P2_1/c", "property": "spin–orbit splittings at the band edges", "method": {"name": "r²SCAN with spin–orbit coupling", "program": "dft", "known_error": "In our tests on 11 semiconductors with no atom heavier than tellurium, r²SCAN's split-off energies were typically 5% under the measured ones (in Carrier and Wei, arXiv:cond-mat/0403409), while its gaps are usually too narrow, and its spin splittings have had only one test against measurement (Sakano et al., arXiv:1205.3005)."}, "notes": ["The bands, and so the gap, were made self-consistent with spin–orbit coupling, with no atom moved.", "The crystal has an inversion, which with time reversal keeps every level twofold, so no band's spins are split.", "Coordinates of k are in the reciprocal axes of the conventional cell.", "The remaining notes are on the crystal's structure and ground state.", "In a crystal of molecules, the gap in r²SCAN+rVV10 was typically 35 to 45% narrower than by G₀W₀ in our tests."], "values": {"r²SCAN_gap_without_the_coupling_eV": 2.3, "r²SCAN_gap_with_the_coupling_eV": 2.3, "valence_top_at": "Γ", "conduction_bottom_at": "zone-boundary point k = (0.5, 0, 0)", "valence_spin_splitting_meV": 0, "valence_spin_splitting_coefficient_α_eV_Å": 0, "conduction_spin_splitting_meV": 0, "conduction_spin_splitting_coefficient_α_eV_Å": 0}, "structure": {"cell": {"a": 8.619, "b": 8.121, "c": 7.65, "beta": 110.29}, "sites": [["C", "4e", 0.2036, 0.2299, 0.3821], ["H", "4e", 0.1111, 0.1574, 0.4156], ["H", "4e", 0.3216, 0.2215, 0.4969], ["H", "4e", 0.2161, 0.1852, 0.2535], ["P", "4e", 0.3389, 0.5826, 0.4368], ["S", "4e", 0.1278, 0.0601, 0.8544], ["S", "4e", 0.2668, 0.6901, 0.9096], ["S", "4e", 0.4997, -0.0003, 0.2027]], "relaxed_in": "r²SCAN+rVV10", "starting_structure": "a calculated one from the Materials Project"}, "ground_state": {"method": "r²SCAN+rVV10", "program": "dft", "energy_above_hull_meV_per_atom": 13, "magnetic_order": "none"}, "notes_on_the_results": {"notes": ["Without the coupling, neither edge is a threefold level that lies clear of the other bands, so no split-off energy is given."]}, "run_times": {"this_property": ["r²SCAN single point (32 atoms, 3×3×3 k-mesh): 11 s on 4 vCPUs (AMD EPYC).", "r²SCAN single point (32 atoms, 72 k-points): 9 s on 16 vCPUs (AMD EPYC).", "r²SCAN single point with band energies, 3 runs (32 atoms, 3×3×3 k-mesh): from 10 s (bands at 21 k-points) to 15 s (bands at 88 k-points) on 16 vCPUs (AMD EPYC), summing to 37 s.", "r²SCAN+SOC single point with band energies (32 atoms, 3×3×3 k-mesh, with a search for the band edges over many further k-points): 17 s on 16 vCPUs (AMD EPYC).", "Together these used 18 vCPU-minutes."]}}